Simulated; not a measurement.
{"material": "amorphous SiO₂/largely crystalline HfO₂ with an oxide layer of 50% Ce and 50% W", "family": "dipole layers between amorphous silica and largely crystalline hafnia", "design": {"dopant": "Ce", "codopant": "W", "share": 50}, "added_cations_1e14_per_cm2": {"Ce": 3.63, "W": 3.63}, "method": "Learned potentials made this structure. NEP89 quenched the two films, and PET-MAD relaxed them, and then, with every mass set to 25 u, melted the middle of the stack at 5000 K, held it at 3200 K for 4.5 ps, cooled it to 1400 K in 9 ps and then to 100 K, and relaxed it. r²SCAN at 500 eV (PAW, Γ point, dipole correction) then relaxed it for up to 12 steps, towards 0.12 eV/Å. Atoms tagged 0 stayed where the potentials put them, and those tagged 2 moved as one body. The undoped stacks' and crystalline oxides' values were calculated beforehand in the DFT code, with the same PAW files. A threshold shift is the vacuum step of a blank, which is the same stack with a layer of HfO₂, less this stack's.", "check_against_measurements": "This method missed its check: for six elements, differences between mean shifts were 0.32 V off, where 0.25 was allowed and predicting no change gives 0.44. That supports a large change's direction, and not its size. The other quantities are unchecked. No measured shift was compared for Ce. No measured shift was compared for W.", "limits": "There is no silicon channel, gate metal or fixed charge, and the layer was put at the interface by hand. The potentials have no explicit long-range electrostatics. PET-MAD's energies favour large dipoles more than r²SCAN's do, so it probably exaggerates differences between layers. The slab's free faces can set its gap. The melt's height is fixed by an assumed volume for each oxide, which the added thickness mostly repeats.", "note": "This is one small glass. Its step scatters from glass to glass by 0.6 to 1.2 V, depending on the layer, so only the mean of many is a prediction. A state's shares are as the DFT code divides it among the atoms, and another division would give other shares.", "zero_of_the_shifts": "The blank only adds HfO₂ to HfO₂, which should shift nothing, yet its vacuum step lies 0.26 ± 0.05 V from that of the stack with no layer, for an unknown cause. So the zero of these shifts is unsure by about that much, and those from the blank were mostly more negative than the measured ones.", "threshold_shift_of_all_cells_V": {"mean": -0.465, "standard_error": 0.059, "cells": 124, "mean_from_the_stack_with_no_layer": -0.196}, "r2SCAN": {"vacuum_step_hafnia_less_silica_eV": -1.943, "slab_gap_eV": 1.242, "highest_filled_state_shares": {"O": 0.91, "Si": 0.01, "Hf": 0.02, "W": 0.0, "Ce": 0.05}, "lowest_empty_state_shares": {"O": 0.03, "Si": 0.0, "Hf": 0.0, "W": 0.0, "Ce": 0.96}, "threshold_shift_V": 0.317, "largest_force_left_eV_per_angstrom": 0.085, "dopants": {"Ce": {"effective_coordination_number": 4.66, "oxygen_bond_angstrom": 2.216, "share_of_its_oxygens_on_Si": 0.19, "share_of_its_oxygens_on_Hf": 0.67}, "W": {"effective_coordination_number": 4.33, "oxygen_bond_angstrom": 1.817, "share_of_its_oxygens_on_Si": 0.16, "share_of_its_oxygens_on_Hf": 0.53}}, "Si_O_Si_bridges": 42, "oxygens_on_one_Si": 12, "O_O_bonds": 0}, "structure_from_the_learned_potentials": {"cell_angstrom": [10.5, 10.5, 30.0], "elements": "O Si O O O O O O O O O O O Si Si Si O O Si Si O O O O Si Si O Si Si O Si O Si O O O O Si O Si Si O O O Si O O O O O Si O O O O O O O Si O Si O Si O O Si Si Si Si O O O O Hf O O O Hf O O O Hf O O Hf O O Hf Hf O O Hf O O O O Hf O O O O Hf Hf O Hf O Hf Hf O Hf O O O Hf O O Hf O O Hf O O O Hf Hf O Hf O O O O Hf Hf O O Hf O O O O O Hf O O O O W O Ce O O O Ce O O O O O O W Ce O Ce W O O O O O O O W", "tags": "1001100011101111001100100000111001101100011111010110100111100001110011001211212221112211222111111221212222212112122211212211211122122112211122211111111111111111111111111111", "positions_angstrom": [[7.163, 9.166, 14.283], [8.002, 7.991, 5.942], [7.133, 3.147, 7.313], [7.87, 6.487, 9.365], [3.463, 7.934, 9.76], [8.863, 3.274, 5.405], [6.727, 7.056, 5.555], [1.797, 2.548, 8.392], [8.711, 7.891, 12.515], [6.848, 4.27, 14.917], [0.06, 9.547, 11.792], [3.029, 1.208, 6.478], [7.437, 3.656, 17.419], [4.362, 5.976, 13.077], [0.73, 5.246, 10.882], [9.797, 4.235, 13.302], [7.755, 9.486, 5.28], [6.931, 1.698, 5.056], [7.134, 5.307, 13.715], [3.118, 8.876, 12.78], [6.109, 5.636, 7.688], [7.339, 0.576, 7.416], [10.475, 6.72, 10.962], [2.779, 5.827, 8.294], [5.842, 5.8, 6.101], [6.678, 1.872, 8.183], [9.803, 2.257, 7.861], [6.895, 0.259, 5.858], [4.653, 8.977, 9.35], [9.963, 2.216, 16.151], [8.291, 8.048, 14.084], [10.271, 7.116, 8.073], [10.006, 3.238, 6.542], [2.501, 9.676, 11.465], [7.603, 1.352, 15.024], [5.298, 10.439, 5.86], [4.51, 1.985, 11.206], [5.791, 1.027, 10.903], [10.113, 4.796, 6.988], [2.876, 5.554, 6.694], [8.895, 7.682, 8.731], [6.826, 1.744, 9.797], [5.208, 10.077, 10.386], [3.873, 7.425, 12.499], [9.785, 8.187, 11.348], [0.233, 3.941, 9.951], [8.03, 8.326, 7.527], [7.655, 6.597, 14.577], [1.516, 6.285, 6.109], [10.24, 10.464, 14.555], [1.169, 0.195, 11.413], [4.183, 9.732, 8.025], [1.945, 8.498, 13.83], [0.881, 2.665, 5.893], [4.234, 6.1, 5.97], [9.162, 8.689, 9.934], [5.302, 7.672, 19.365], [2.28, 5.644, 10.659], [3.408, 6.309, 9.701], [3.01, 3.944, 6.5], [10.464, 6.344, 6.649], [6.355, 4.455, 5.286], [4.367, 0.51, 7.063], [8.384, 4.809, 12.793], [0.541, 1.101, 10.124], [6.254, 6.46, 9.065], [2.219, 2.569, 6.812], [7.271, 3.165, 5.7], [0.394, 2.449, 9.172], [5.892, 8.026, 8.965], [9.401, 7.14, 5.643], [5.075, 1.674, 7.966], [1.977, 9.602, 20.01], [9.167, 10.168, 24.516], [3.856, 7.384, 21.36], [9.018, 1.995, 19.147], [5.667, 8.705, 23.123], [8.895, 6.166, 20.781], [2.167, 0.928, 22.936], [2.168, 3.453, 23.124], [7.418, 0.962, 24.892], [7.411, 3.467, 19.609], [2.969, 1.745, 19.052], [7.313, 4.883, 21.101], [7.416, 7.586, 23.412], [3.916, 6.212, 24.884], [3.998, 9.697, 18.186], [0.89, 8.838, 15.44], [2.168, 10.17, 24.517], [3.918, 9.02, 24.944], [9.165, 0.922, 22.933], [5.701, 6.155, 20.754], [8.791, 6.709, 18.774], [2.095, 5.416, 15.968], [4.317, 5.899, 14.707], [7.249, 10.282, 20.489], [8.966, 0.739, 20.708], [3.918, 0.962, 24.887], [2.168, 8.703, 23.125], [3.565, 4.666, 12.623], [5.668, 6.179, 22.931], [2.366, 0.907, 20.781], [3.917, 2.337, 23.417], [9.167, 3.448, 23.128], [5.668, 4.922, 24.513], [7.414, 3.772, 24.943], [3.916, 7.589, 23.414], [0.251, 3.242, 19.066], [7.416, 9.02, 24.939], [2.32, 5.965, 20.832], [5.35, 0.715, 16.106], [0.419, 3.769, 24.943], [1.81, 2.918, 14.833], [5.668, 10.171, 24.516], [9.169, 8.699, 23.125], [0.415, 6.21, 24.893], [4.07, 3.672, 19.134], [1.598, 2.962, 17.429], [9.171, 6.172, 22.932], [6.063, 2.689, 15.987], [2.162, 6.177, 22.934], [3.918, 3.772, 24.942], [0.529, 1.838, 20.941], [5.88, 0.177, 14.082], [0.417, 7.583, 23.418], [9.56, 8.1, 15.049], [5.736, 0.93, 20.849], [7.434, 2.203, 21.319], [0.418, 9.019, 24.944], [7.417, 6.213, 24.884], [4.24, 10.026, 20.842], [2.167, 4.921, 24.516], [7.416, 2.335, 23.418], [0.38, 6.907, 21.055], [3.93, 2.113, 21.361], [0.418, 2.334, 23.417], [5.667, 3.454, 23.122], [5.878, 4.814, 19.156], [5.716, 2.27, 19.353], [1.636, 10.341, 16.547], [5.67, 0.928, 22.935], [9.168, 4.92, 24.516], [0.415, 0.96, 24.888], [4.048, 4.878, 20.857], [7.371, 7.381, 21.314], [9.416, 4.361, 19.986], [1.04, 4.04, 16.02], [1.802, 4.283, 19.847], [3.266, 1.032, 16.943], [5.869, 6.494, 16.83], [5.026, 2.251, 14.19], [9.795, 9.653, 19.927], [0.372, 8.255, 18.967], [5.95, 5.764, 12.738], [6.569, 0.738, 12.288], [1.573, 1.348, 12.461], [4.459, 3.041, 17.074], [2.506, 7.288, 19.267], [4.165, 9.905, 13.491], [9.378, 1.471, 14.72], [8.168, 5.624, 16.948], [0.55, 4.627, 12.389], [3.323, 2.582, 12.859], [4.123, 6.301, 16.503], [3.365, 7.851, 16.465], [9.63, 2.583, 13.287], [10.198, 4.517, 17.432], [4.981, 5.832, 9.945], [10.051, 4.651, 14.853], [3.632, 5.325, 17.963], [0.593, 7.698, 17.054], [3.808, 8.667, 19.595]]}, "structure_after_r2SCAN": {"cell_angstrom": [10.5, 10.5, 30.0], "elements": "O Si O O O O O O O O O O O Si Si Si O O Si Si O O O O Si Si O Si Si O Si O Si O O O O Si O Si Si O O O Si O O O O O Si O O O O O O O Si O Si O Si O O Si Si Si Si O O O O Hf O O O Hf O O O Hf O O Hf O O Hf Hf O O Hf O O O O Hf O O O O Hf Hf O Hf O Hf Hf O Hf O O O Hf O O Hf O O Hf O O O Hf Hf O Hf O O O O Hf Hf O O Hf O O O O O Hf O O O O W O Ce O O O Ce O O O O O O W Ce O Ce W O O O O O O O W", "tags": "1001100011101111001100100000111001101100011111010110100111100001110011001211212221112211222111111221212222212112122211212211211122122112211122211111111111111111111111111111", "positions_angstrom": [[7.179, 9.345, 14.307], [8.002, 7.991, 5.942], [7.133, 3.147, 7.313], [7.878, 6.49, 9.367], [3.479, 7.963, 9.769], [8.863, 3.274, 5.405], [6.727, 7.056, 5.555], [1.797, 2.548, 8.392], [8.785, 8.047, 12.569], [6.968, 4.378, 14.808], [0.138, 9.597, 11.737], [3.029, 1.208, 6.478], [7.523, 3.917, 17.396], [4.428, 6.141, 13.114], [0.754, 5.325, 10.838], [9.857, 4.46, 13.27], [7.755, 9.486, 5.28], [6.931, 1.698, 5.056], [7.2, 5.487, 13.666], [3.173, 9.013, 12.812], [6.109, 5.636, 7.688], [7.339, 0.576, 7.416], [10.484, 6.785, 10.955], [2.779, 5.827, 8.294], [5.842, 5.8, 6.101], [6.678, 1.872, 8.183], [9.803, 2.257, 7.861], [6.895, 0.259, 5.858], [4.676, 9.005, 9.358], [10.036, 2.431, 16.049], [8.305, 8.225, 14.116], [10.271, 7.116, 8.073], [10.006, 3.238, 6.542], [2.584, 9.817, 11.493], [7.595, 1.579, 15.013], [5.298, 10.439, 5.86], [4.482, 2.035, 11.191], [5.773, 1.085, 10.9], [10.113, 4.796, 6.988], [2.876, 5.554, 6.694], [8.895, 7.682, 8.731], [6.821, 1.776, 9.799], [5.233, 10.116, 10.391], [3.95, 7.586, 12.526], [9.812, 8.262, 11.335], [0.25, 4.01, 9.922], [8.03, 8.326, 7.527], [7.65, 6.771, 14.577], [1.516, 6.285, 6.109], [10.069, 10.633, 14.386], [1.218, 0.29, 11.434], [4.183, 9.732, 8.025], [1.97, 8.607, 13.824], [0.881, 2.665, 5.893], [4.234, 6.1, 5.97], [9.142, 8.712, 9.928], [5.352, 7.959, 19.308], [2.307, 5.699, 10.654], [3.432, 6.339, 9.68], [3.01, 3.944, 6.5], [10.464, 6.344, 6.649], [6.355, 4.455, 5.286], [4.367, 0.51, 7.063], [8.482, 5.092, 12.742], [0.573, 1.196, 10.167], [6.262, 6.472, 9.059], [2.219, 2.569, 6.812], [7.271, 3.165, 5.7], [0.393, 2.499, 9.167], [5.908, 8.042, 8.976], [9.401, 7.14, 5.643], [5.075, 1.674, 7.966], [2.033, 9.819, 20.116], [9.262, 10.46, 24.489], [3.942, 7.674, 21.325], [9.095, 2.294, 19.131], [5.762, 8.996, 23.096], [8.979, 6.434, 20.771], [2.262, 1.219, 22.909], [2.263, 3.745, 23.097], [7.512, 1.253, 24.865], [7.504, 3.73, 19.613], [2.967, 2.013, 19.037], [7.411, 5.168, 21.107], [7.511, 7.878, 23.385], [4.01, 6.504, 24.857], [3.872, 10.001, 18.149], [0.843, 9.181, 15.29], [2.262, 10.462, 24.49], [4.013, 9.312, 24.917], [9.26, 1.214, 22.906], [5.776, 6.431, 20.74], [8.942, 7.018, 18.747], [2.228, 5.645, 16.027], [4.446, 6.089, 14.741], [7.394, 10.523, 20.546], [9.088, 1.025, 20.681], [4.012, 1.254, 24.86], [2.262, 8.994, 23.098], [3.6, 4.847, 12.68], [5.763, 6.47, 22.904], [2.449, 1.157, 20.76], [4.012, 2.629, 23.39], [9.262, 3.74, 23.101], [5.762, 5.213, 24.486], [7.509, 4.064, 24.916], [4.011, 7.88, 23.387], [0.33, 3.505, 19.068], [7.511, 9.312, 24.912], [2.395, 6.248, 20.82], [5.408, 0.964, 16.162], [0.513, 4.061, 24.916], [1.928, 3.196, 14.816], [5.763, 10.463, 24.489], [9.264, 8.991, 23.098], [0.509, 6.502, 24.866], [4.17, 3.849, 19.27], [1.624, 3.205, 17.404], [9.265, 6.463, 22.905], [6.124, 2.926, 15.99], [2.256, 6.468, 22.907], [4.013, 4.063, 24.915], [0.609, 2.122, 20.94], [5.89, 0.35, 14.119], [0.511, 7.874, 23.391], [9.525, 8.26, 15.162], [5.858, 1.151, 20.829], [7.526, 2.481, 21.291], [0.513, 9.311, 24.917], [7.511, 6.505, 24.857], [4.338, 10.306, 20.763], [2.262, 5.212, 24.489], [7.511, 2.626, 23.391], [0.453, 7.218, 21.064], [4.034, 2.416, 21.295], [0.512, 2.626, 23.39], [5.762, 3.746, 23.095], [5.936, 5.01, 19.229], [5.826, 2.459, 19.304], [1.767, 10.778, 16.086], [5.765, 1.22, 22.908], [9.262, 5.211, 24.489], [0.51, 1.251, 24.861], [4.109, 5.161, 20.899], [7.459, 7.66, 21.269], [9.458, 4.665, 19.89], [1.127, 4.291, 15.993], [1.801, 4.561, 19.92], [3.31, 1.385, 16.848], [6.064, 6.374, 16.89], [4.977, 2.411, 14.238], [9.948, 10.146, 19.612], [0.41, 8.494, 18.958], [5.997, 5.911, 12.703], [6.536, 0.865, 12.313], [1.566, 1.418, 12.533], [4.532, 3.358, 17.058], [2.551, 7.553, 19.241], [4.19, 10.032, 13.581], [9.348, 1.706, 14.653], [8.281, 5.859, 16.902], [0.633, 4.724, 12.354], [3.321, 2.754, 12.822], [4.273, 6.325, 16.593], [3.786, 7.946, 16.685], [9.599, 2.824, 13.242], [10.284, 4.801, 17.381], [4.99, 5.847, 9.94], [10.161, 4.902, 14.807], [3.684, 5.515, 18.12], [0.894, 8.242, 17.01], [3.843, 8.93, 19.538]]}, "run_times": ["melt and quench of 2 cells with the learned potential PET-MAD, 64 runs (172 atoms): 3,196 to 5,453 s each on 4 vCPUs (AMD EPYC).", "r²SCAN relaxation, 128 runs (172 atoms): 432 to 8,788 s each on 16 vCPUs (AMD EPYC, Intel Xeon).", "HSE06 single point, 4 runs (172 atoms): 599 to 1,943 s each on 16 vCPUs (AMD EPYC, Intel Xeon)."]}